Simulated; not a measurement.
{"formula": "Cs3KOBr2", "space_group": "Immm", "property": "refractive index and optical absorption", "method": {"name": "r²SCAN+rVV10 by independent particles, moved to HSE06's gap, without excitons, local fields, phonons or spin–orbit coupling", "program": "dft", "known_error": "In our tests on 54 crystals with direct gaps over 1.2 eV, it missed the refractive index measured below the gap by 3% on average, while Abbe numbers were about a quarter too high, and absorption near the edge was often only half the measured."}, "notes": ["The onsets share the error of HSE06's gap. In our tests on 150 semiconductors to which it gave 1 to 4 eV, HSE06 missed the measured gap by 0.3 eV on average, and was up to about 1 eV too narrow in ionic ones."], "caution": "Some of these results are doubtful; see the notes after them.", "values": {"refractive_index_at_long_wavelengths": 1.67, "electronic_permittivity": 2.79, "refractive_index_at_589_nm": 1.71, "refractive_index_at_589_nm_by_polarisation": {"along a": 1.66, "along b": 1.69, "along c": 1.77}, "birefringence_at_long_wavelengths": 0.079, "birefringence_at_589_nm": 0.105, "abbe_number": null, "onset_of_direct_absorption_at_1_per_μm_eV": 3.1, "onset_above_band_gap_eV": 1.27, "onset_of_direct_absorption_at_10_per_μm_eV": 5.77, "direct_absorption_at_589_nm_per_μm": 0.14, "efficiency_of_an_ideal_solar_cell_0.5_μm_thick_by_direct_absorption_percent": 6.7}, "structure": {"cell": {"a": 5.222, "b": 5.658, "c": 18.097}, "sites": [["Cs", "2a", 0, 0, 0], ["Cs", "4j", 0.5, 0, 0.3453], ["K", "2c", 0.5, 0.5, 0], ["O", "2d", 0.5, 0, 0.5], ["Br", "4j", 0.5, 0, 0.1392]], "relaxed_in": "r²SCAN+rVV10", "starting_structure": "a calculated one from the Alexandria database"}, "ground_state": {"method": "r²SCAN+rVV10", "program": "dft", "energy_above_hull_meV_per_atom": 40, "magnetic_order": "none"}, "notes_on_the_results": {"notes": ["Every transition is moved up by 0.88 eV, which makes the least direct gap 1.83 eV, as in HSE06. That is also its band gap.", "The transition across r²SCAN+rVV10's least direct gap, at Γ, is weak: its Kane energy 2|p|²/m is 0.03 eV, as a mean over polarisations (0.00 along a, 0.10 along b and 0.00 along c). No transition at that point up to 3.0 eV higher has a mean Kane energy of 1 eV.", "Direct absorption that is under 1 per μm, but can still matter in a thick piece, begins at the least direct gap of 1.83 eV.", "Some polarisation reaches 1 per μm at 2.61 eV, and at 4.24 eV all of them do, a spread of 1.64 eV. By axis, it is first reached at 4.24 eV along a, 4.07 eV along b and 2.61 eV along c.", "Up to 9 eV, the mean ε₂, smoothed by 0.1 eV, has peaks of 2.8 at 7.4 eV and 3.5 at 8.5 eV.", "Light of 589 nm lies above the direct gap, so the index there is the real part of a complex one, which we haven't tested and which can change fast with the wavelength. The mean index rises by 0.0353 from 656 to 486 nm, for an Abbe number of 20.1, which doesn't count, since the crystal absorbs at or near those wavelengths.", "Sunlight (AM1.5G) offers 18.7 mA/cm² above the band gap of 1.83 eV, of which a film 500 nm thick on a mirror, with no reflection at its front, absorbs 4.9. With only the radiative loss of a perfect absorber with that gap, a film's efficiency would be 6.7%.", "The remaining notes are on the crystal's structure and ground state.", "At its size, the gap in r²SCAN+rVV10 is typically 20 to 40% too narrow, by our tests, and can be under half the real one."]}, "run_times": {"this_property": ["HSE06 single point with band energies (7 atoms, 64 k-points, bands at 1 k-point): 12 s on 16 vCPUs (Intel Xeon).", "r²SCAN+rVV10 single point with independent-particle optics (7 atoms, 147 k-points, 74 bands, k·p interpolation between the k-points): 50 s on 4 vCPUs (Intel Xeon).", "r²SCAN+rVV10 single point with independent-particle optics (7 atoms, 147 k-points, 1 k-point for the optics, 13 empty bands): 31 s on 4 vCPUs (Intel Xeon).", "Together these used 8.6 vCPU-minutes."]}}